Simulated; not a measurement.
{"title": "On β-ZrF₄(100), AlH(CH₃)₂ hands one H to one Zr atom, and leaves with one of the surface's halogen atoms", "sort": "barrier of a ligand exchange", "process": "A model of a step in thermal atomic layer etching. Materials and reagents are varied systematically, so this pair needn't be a known or workable etch.", "equation": "F* + AlH(CH₃)₂ → H* + AlF(CH₃)₂", "notation": "A star marks what is bound to the surface. Each gas is the one written molecule, though some would condense or form dimers, as those of Al and Ga do strongly.", "surface": "β-ZrF₄(100). The reacting atom is one of the top Zr atoms, chosen for its low coordination. It starts with 6 F as neighbours, of which 1 F is terminal. Only paths that hand the ligand to that atom were searched.", "series": [{"series": "On fluorides and fluorinated surfaces, AlH(CH₃)₂ hands one H to a metal atom, and leaves with one of the surface's halogen atoms", "what_changes": "the surface", "here": "β-ZrF₄(100)"}, {"series": "On surfaces of ZrF₄, AlH(CH₃)₂ hands one H to a metal atom, and leaves with one of the surface's halogen atoms", "what_changes": "the face or the site", "here": "β-ZrF₄(100)"}, {"series": "On β-ZrF₄(100), a reagent hands one H to one Zr atom, and leaves with one of the surface's halogen atoms", "what_changes": "the reagent", "here": "AlH(CH₃)₂"}, {"series": "On β-ZrF₄(100), Al(CH₃)₂L hands one L to one Zr atom, and leaves with one of the surface's halogen atoms", "what_changes": "the ligand L", "here": "H"}], "method": {"slab": "The slab was cut from the crystal, at r²SCAN+rVV10's lattice, as a stoichiometric and nonpolar one whose ending the learned potential PET-MAD chose. Both its sides were relaxed in r²SCAN+rVV10 before its lowest atoms were held. For this record DFT relaxed all but the 54 held atoms of the slab's 160 (Zr₃₂F₁₂₈), in a periodic cell of 12.59 by 12.59 Å at 75° (1.54 nm²) that is 30 Å high.", "dft": "Plane-wave PAW DFT, with a cutoff of 570 eV (around which the plane waves fade out), the Γ point alone, Gaussian smearing of 0.02 eV and a dipole correction. Each gas is one molecule in a box, at the same cutoff. Structures were converged on r²SCAN+rVV10's own forces, to 0.03 eV/Å unless a doubt says otherwise, by our optimiser, in which a learned potential only chooses the next point. Each energy is then a single point with a search for lower electronic states, magnetic ones included. The values in HSE06-D3(BJ), rev-vdW-DF2, RPBE and ωB97M-V are such single points on r²SCAN+rVV10's structures, and not those methods' own minima or saddles. RPBE has no dispersion term, so can put a state that dispersion binds, as it does a large adsorbed molecule, far too high.", "search": "Paths were searched with the potential PET-MAD (PET-MAD-S 1.6, learned from r²SCAN without spin), with D3(BJ) added. From 15 choices of reacting atoms it relaxed 272 poses with the bonds half made, tried to climb from 56 of them to saddles, and drove the bonds from 20 other starts, and found 34 paths, repeats included. The choices were of these sorts: Al goes to a terminal F of the same Zr atom; Al goes to a terminal F that isn't bonded to that Zr atom; Al goes to a bridging F of the same Zr atom; Al goes to a bridging F that isn't bonded to that Zr atom. 7 of the lowest paths were then tried in DFT. The record gives one that runs downhill from the gas if there is one, and otherwise the lowest, preferring those without side reactions. Each saddle has a negative curvature in DFT, and was followed down on both sides. A lower path, or another reaction altogether, may exist. Any barrier between the gas and the path's start wasn't searched for in DFT. Where a path's products lie above its saddle, it was ranked mostly by their energy in the potential. The potential also searched for deeper bound states, from about 30 starts in which the ligand had already passed. In r²SCAN+rVV10, none had a rise to the products over 0.1 eV above the path's largest.", "zero_point_terms": "They are harmonic, from the vibrations of 17 atoms at and around the reacting bonds, with all the others held.", "warnings": "The optimiser's points go through the program's interface for dynamics, which can warn of a trajectory's energy whenever the search jumps to an unrelated structure. A real change of electronic state at a given structure shows against its single point, and is then listed as a doubt."}, "known_errors": ["This sort missed our check against the temperatures at which chlorosilanes begin to exchange Cl for F on fluoride powders, which tests only an order. Over 14 cases, the path's highest point over the free reagent in r²SCAN+rVV10 put 16 of 22 like pairs (73%) in the measured order, where the mark was 75% and chance gives 50%. No other reagent or sort of surface was tested. Si(CH₃)₄, which doesn't react, lay above SiCl₄ on 5 of the 5 fluorides that have both values, where the mark was 5 of 6. No single step's measured barrier was found.", "A search with twice the effort and another seed led DFT to a highest saddle or a product over 0.1 eV lower in 8 of 28 repeated cases (by up to 1.19 eV), and to another sort of outcome in 3. On bare oxides alone, it found a lower one in 4 of 7. A finer k-mesh changed 14 cases' energies by 0.003 eV on average (0.4% of their mean size), and by at most 0.01.", "Molecules and crystals passed our check of the changes between like cases, against measured or tabulated enthalpies, which include the vibrations that these energies lack. r²SCAN+rVV10's mean errors, with their shares of the enthalpies' mean size, were 0.17 eV (5%) for 19 sublimations of halides, 0.10 eV (9%) for 13 gaseous dimers and adducts, 0.31 eV (33%) for 9 gas reactions that each exchange two to four F for Cl (half of it from InF₃ alone) and 0.33 eV (35%) for 4 reactions that form gaseous acetylacetonates. In the first two groups its values mostly lie above the enthalpies. On r²SCAN+rVV10's structures the four shares were 4, 8, 50 and 52% in HSE06-D3(BJ); 11, 10, 39 and 46% in rev-vdW-DF2; 43, 42, 41 and 53% in RPBE; 4, 5, 35 and 24% in ωB97M-V.", "Energies are electronic ones, extrapolated to no smearing, with no zero-point, thermal or entropy terms and no spin–orbit coupling. They hold for this slab and coverage, and the slab's size wasn't varied for this case."], "doubts": ["Some of these results are doubtful; see the notes after them."], "reacting_bonds": {"site_and_mechanism": "Al goes to a terminal F of the same Zr atom", "bonds_to_form": ["H162–Zr25", "Al161–F143"], "bonds_to_break": ["Al161–H162"], "bonds_free_to_break_or_stay": ["F143–Zr25"]}, "outcome": "One saddle was found on the path. The step's largest rise is from the adsorbed complex to the products apart.", "values": [{"quantity": "barrier", "definition": "The energy of the saddle less that of the adsorbed complex. The path itself starts 0.13 eV above the latter, and no barrier between those two was calculated.", "eV": {"r²SCAN+rVV10": 0.6, "HSE06-D3(BJ)": 0.65, "rev-vdW-DF2": 0.57, "RPBE": 0.56, "ωB97M-V": 0.5}, "agreement": "The slab's 4 methods with dispersion span 0.15 eV, or 25% of r²SCAN+rVV10's value.", "zero_point_term_to_add_eV": {"r²SCAN+rVV10": -0.03}}, {"quantity": "saddle's energy from the gas", "definition": "The energy of the saddle less that of the reactants apart. It's negative where the saddle lies below the gas's level.", "eV": {"r²SCAN+rVV10": -1.24, "HSE06-D3(BJ)": -1.14, "rev-vdW-DF2": -0.93, "RPBE": -0.03, "ωB97M-V": -1.25}, "agreement": "The slab's 4 methods with dispersion agree on the sign, and span 0.32 eV, or 26% of r²SCAN+rVV10's value.", "zero_point_term_to_add_eV": {"r²SCAN+rVV10": 0.09}}, {"quantity": "reverse barrier", "definition": "The energy of the saddle less that of the path's end.", "eV": {"r²SCAN+rVV10": 0.33, "HSE06-D3(BJ)": 0.35, "rev-vdW-DF2": 0.27, "RPBE": 0.27, "ωB97M-V": 0.33}, "agreement": "The slab's 4 methods with dispersion span 0.08 eV, or 24% of r²SCAN+rVV10's value.", "zero_point_term_to_add_eV": {"r²SCAN+rVV10": -0.01}}, {"quantity": "largest rise", "definition": "Each method's own largest rise from one state to a later one, between the reactants and the products, among the states that it calculated. In r²SCAN+rVV10 it's from the adsorbed complex to the products apart.", "eV": {"r²SCAN+rVV10": 2.35, "HSE06-D3(BJ)": 2.26, "rev-vdW-DF2": 2.04, "RPBE": 1.18, "ωB97M-V": 2.21}, "agreement": "The slab's 4 methods with dispersion span 0.31 eV, or 13% of r²SCAN+rVV10's value.", "zero_point_term_to_add_eV": {"r²SCAN+rVV10": -0.11}}, {"quantity": "adsorption energy", "definition": "The energy of the adsorbed complex less that of the reactants apart. It's negative where the gas binds. That state is a chemically bound adduct, with Al161–F144 formed. Only places near the reacting sites were searched.", "eV": {"r²SCAN+rVV10": -1.84, "HSE06-D3(BJ)": -1.79, "rev-vdW-DF2": -1.49, "RPBE": -0.59, "ωB97M-V": -1.75}, "agreement": "The slab's 4 methods with dispersion agree on the sign, and span 0.35 eV, or 19% of r²SCAN+rVV10's value. RPBE, without dispersion, has the same sign as r²SCAN+rVV10.", "zero_point_term_to_add_eV": {"r²SCAN+rVV10": 0.12}}, {"quantity": "reaction energy", "definition": "The energy of the products apart less that of the reactants apart. It's negative where the step releases energy. The surface after was relaxed from this path's end, and may not be in its lowest form.", "eV": {"r²SCAN+rVV10": 0.51, "HSE06-D3(BJ)": 0.47, "rev-vdW-DF2": 0.55, "RPBE": 0.59, "ωB97M-V": 0.47}, "agreement": "The slab's 4 methods with dispersion agree on the sign, and span 0.08 eV, or 16% of r²SCAN+rVV10's value. RPBE, without dispersion, has the same sign as r²SCAN+rVV10.", "zero_point_term_to_add_eV": {"r²SCAN+rVV10": 0.01}}, {"quantity": "reaction energy before anything leaves", "definition": "The energy of the path's end less that of the reactants apart.", "eV": {"r²SCAN+rVV10": -1.57, "HSE06-D3(BJ)": -1.49, "rev-vdW-DF2": -1.2, "RPBE": -0.3, "ωB97M-V": -1.57}, "agreement": "The slab's 4 methods with dispersion agree on the sign, and span 0.37 eV, or 24% of r²SCAN+rVV10's value. RPBE, without dispersion, has the same sign as r²SCAN+rVV10.", "zero_point_term_to_add_eV": {"r²SCAN+rVV10": 0.1}}, {"quantity": "desorption energy of what leaves", "definition": "The energy of the products apart less that of the path's end. It includes the surface's relaxation afterwards, and no barrier to it was searched for.", "eV": {"r²SCAN+rVV10": 2.09, "HSE06-D3(BJ)": 1.96, "rev-vdW-DF2": 1.75, "RPBE": 0.88, "ωB97M-V": 2.04}, "agreement": "The slab's 4 methods with dispersion agree on the sign, and span 0.34 eV, or 16% of r²SCAN+rVV10's value. RPBE, without dispersion, has the same sign as r²SCAN+rVV10.", "zero_point_term_to_add_eV": {"r²SCAN+rVV10": -0.09}}, {"quantity": "reaction energy once the surface has settled", "definition": "The same equation's energy, with the surface after in the lowest form that a separate search found for the ligand on that atom. It was relaxed by DFT, at a cutoff of 570 eV throughout, and no path to it was calculated. This record's doubts don't cover that form. In that form, 1 H lies under the surface, and no way there was calculated. So that state's energy isn't that of binding on top.", "eV": {"r²SCAN+rVV10": 0.35, "rev-vdW-DF2": 0.24, "RPBE": 0.08, "HSE06-D3(BJ)": 0.26, "ωB97M-V": 0.36}, "agreement": "The slab's 4 methods with dispersion agree on the sign, and span 0.12 eV, or 34% of r²SCAN+rVV10's value. RPBE, without dispersion, has the same sign as r²SCAN+rVV10."}], "rate_constants": {"about": "log₁₀ of rates in s⁻¹ over one saddle at one site, by harmonic transition-state theory. Each takes its method's energies, and r²SCAN+rVV10's quantum vibrations of the atoms that the zero-point terms cover, with those under 50 cm⁻¹ raised to that. The spread is that of the methods with dispersion. It isn't the whole error, since tunnelling, other paths, anharmonic motion and the other atoms' entropy are left out. None is given where a barrier is too low for the theory, or from a molecule that the method binds by under 3kT. They haven't been checked against measurements, and aren't rates of growth or etching.", "tables": [{"of": "From the adsorbed complex over the saddle. The molecule can desorb instead, so this doesn't rank gases by how readily they react. The products lie above this saddle, so the whole step can be far slower.", "rates": [{"celsius": 150, "log10_per_second": {"r²SCAN+rVV10": 5.5, "HSE06-D3(BJ)": 4.8, "rev-vdW-DF2": 5.8, "RPBE": 5.9, "ωB97M-V": 6.7}, "spread_in_decades": 1.9}, {"celsius": 250, "log10_per_second": {"r²SCAN+rVV10": 6.8, "HSE06-D3(BJ)": 6.3, "rev-vdW-DF2": 7.1, "RPBE": 7.1, "ωB97M-V": 7.8}, "spread_in_decades": 1.5}, {"celsius": 350, "log10_per_second": {"r²SCAN+rVV10": 7.7, "HSE06-D3(BJ)": 7.3, "rev-vdW-DF2": 7.9, "RPBE": 8.0, "ωB97M-V": 8.5}, "spread_in_decades": 1.2}]}, {"of": "Backwards from the path's end over the saddle. The molecule can desorb instead, so this doesn't rank gases by how readily they react.", "rates": [{"celsius": 150, "log10_per_second": {"r²SCAN+rVV10": 8.6, "HSE06-D3(BJ)": 8.5, "rev-vdW-DF2": 9.4, "RPBE": 9.4, "ωB97M-V": 8.7}, "spread_in_decades": 0.9}, {"celsius": 250, "log10_per_second": {"r²SCAN+rVV10": 9.4, "HSE06-D3(BJ)": 9.2, "rev-vdW-DF2": 10.0, "RPBE": 10.0, "ωB97M-V": 9.5}, "spread_in_decades": 0.8}, {"celsius": 350, "log10_per_second": {"r²SCAN+rVV10": 9.9, "HSE06-D3(BJ)": 9.8, "rev-vdW-DF2": 10.4, "RPBE": 10.4, "ωB97M-V": 10.0}, "spread_in_decades": 0.6}]}]}, "notes": ["The potential also found a route to the products apart with no saddle, whose top it puts at +0.1 eV, so the gas may be able to leave without crossing this one.", "The bond Al161–F143 is already made at the path's start, so the reagent is chemically bound there, and any barrier to that bond's forming is unknown."], "states": {"about": "All of these are r²SCAN+rVV10's, unless a key names another method. An atom's number is its place in the cell, and a bonded neighbour is any atom within about 1.3 times the sum of the covalent radii, which at a saddle can be a mere contact. Energies count from the surface before the step, with any arriving gas far away. An imaginary wavenumber is from DFT's curvature along a direction that the optimiser's model gave, so its size is a lower limit. Stiff vibrations are the harmonic ones above 1300 cm⁻¹, of the atoms around the reacting bonds alone. A slab's gap and edges are those of the whole thin slab at its k-points, surface states and underside included, so they aren't the material's own. Where a molecule has no bound empty level, its LUMO is a state of its box. The dipole is the whole cell's, and is positive where its positive end is on top.", "in_order": [{"state": "the surface before the step", "is": "a minimum", "lengths_Å": {"F143–Zr25": 1.88}, "bonded_neighbours_Å": {"Zr25": "F143 1.88, F133 2.02, F110 2.03, F119 2.04, F124 2.05, F116 2.12", "F143": "Zr25 1.88"}, "bader_charges_e": {"Zr25": 2.88, "F143": -0.65}, "gap_eV": {"r²SCAN+rVV10": 5.56, "HSE06-D3(BJ)": 7.06}, "band_edges_from_the_vacuum_eV": {"r²SCAN+rVV10": {"highest_filled": -10.82, "lowest_empty": -5.26}, "HSE06-D3(BJ)": {"highest_filled": -11.98, "lowest_empty": -4.92}}, "dipole_e_Å": 0.01}, {"state": "the arriving gas", "is": "a molecule of AlC₂H₇", "lengths_Å": {"Al161–H162": 1.59}, "bonded_neighbours_Å": {"Al161": "H162 1.59, C167 1.95, C163 1.95", "H162": "Al161 1.59"}, "bader_charges_e": {"Al161": 2.32, "H162": -0.77}, "homo_lumo_gap_eV": {"r²SCAN+rVV10": 5.52, "HSE06-D3(BJ)": 6.16}}, {"state": "the adsorbed complex", "is": "a minimum off the path, the lowest that was found with the gas whole, which may lie at another site", "energy_eV": -1.84, "lengths_Å": {"Al161–H162": 1.72, "Al161–F144": 1.85, "H162–Zr25": 2.0}, "bonded_neighbours_Å": {"Zr25": "F143 1.88, F110 2.08, F119 2.10, F133 2.11, F124 2.11, F116 2.13, H162 2.00", "F144": "Al161 1.85, Zr24 2.07", "Al161": "H162 1.72, F144 1.85, C167 1.93, C163 1.94", "H162": "Al161 1.72, Zr25 2.00"}, "bader_charges_e": {"Zr25": 2.82, "F144": -0.83, "Al161": 2.4, "H162": -0.69, "sum over the atoms from the gas": 0.23}, "gap_eV": {"r²SCAN+rVV10": 2.05, "HSE06-D3(BJ)": 3.03}, "dipole_e_Å": 0.16, "other_bonds_since_the_reactants": "F144–Al161 formed"}, {"state": "the path's start", "is": "a minimum", "energy_eV": -1.71, "lengths_Å": {"H162–Zr25": 1.97, "Al161–F143": 1.84, "Al161–H162": 1.76, "F143–Zr25": 2.09}}, {"state": "the saddle", "is": "a saddle", "energy_eV": -1.24, "lengths_Å": {"H162–Zr25": 1.89, "Al161–F143": 1.77, "Al161–H162": 2.46, "F143–Zr25": 2.15}, "angles_deg": {"Al161–H162–Zr25": 104, "F143–Zr25–H162": 70, "H162–Al161–F143": 64, "Zr25–F143–Al161": 122}, "imaginary_wavenumber_per_cm": 149, "bonded_neighbours_Å": {"Zr25": "H162 1.89, F119 2.04, F110 2.05, F133 2.06, F124 2.11, F143 2.15, F116 2.15", "F143": "Al161 1.77, Zr25 2.15", "Al161": "F143 1.77, C167 1.93, C163 1.93", "H162": "Zr25 1.89"}, "bader_charges_e": {"Zr25": 2.76, "F143": -0.85, "Al161": 2.4, "H162": -0.53}, "gap_eV": {"r²SCAN+rVV10": 2.28, "HSE06-D3(BJ)": 3.28}, "dipole_e_Å": 0.3}, {"state": "the path's end", "is": "a minimum", "energy_eV": -1.57, "lengths_Å": {"H162–Zr25": 1.83, "Al161–F143": 1.82, "Al161–H162": 3.49, "F143–Zr25": 2.12}, "bonded_neighbours_Å": {"Zr25": "H162 1.83, F119 2.06, F110 2.06, F133 2.07, F143 2.12, F116 2.15, F124 2.16", "F143": "Al161 1.82, Zr25 2.12", "Al161": "F143 1.82, F146 1.89, C167 1.93, C163 1.94", "H162": "Zr25 1.83"}, "bader_charges_e": {"Zr25": 2.73, "F143": -0.85, "Al161": 2.46, "H162": -0.47}, "gap_eV": {"r²SCAN+rVV10": 1.8, "HSE06-D3(BJ)": 2.81}, "dipole_e_Å": 0.08, "other_bonds_since_the_reactants": "F146–Al161 formed"}, {"state": "the surface after the step", "is": "a minimum", "lengths_Å": {"H162–Zr25": 1.83}, "stiff_vibrations_per_cm": [1755], "bonded_neighbours_Å": {"Zr25": "H162 1.83, F133 2.02, F119 2.02, F110 2.05, F124 2.05, F116 2.10", "H162": "Zr25 1.83"}, "bader_charges_e": {"Zr25": 2.72, "H162": -0.48}, "gap_eV": {"r²SCAN+rVV10": 3.17, "HSE06-D3(BJ)": 4.22}, "band_edges_from_the_vacuum_eV": {"r²SCAN+rVV10": {"highest_filled": -8.45, "lowest_empty": -5.29}, "HSE06-D3(BJ)": {"highest_filled": -9.15, "lowest_empty": -4.93}}, "dipole_e_Å": -0.02}, {"state": "the leaving gas", "is": "a molecule of AlC₂H₆F", "lengths_Å": {"Al161–F143": 1.66}, "bonded_neighbours_Å": {"F143": "Al161 1.66", "Al161": "F143 1.66, C167 1.94, C163 1.94"}, "bader_charges_e": {"F143": -0.89, "Al161": 2.41}, "homo_lumo_gap_eV": {"r²SCAN+rVV10": 6.15, "HSE06-D3(BJ)": 6.69}}]}, "structures": {"about": "Positions in Å of the reacting groups and the atoms that hold them, with the vacuum along +z. The minima and saddles are r²SCAN+rVV10's. The slab is periodic in its plane, so two bonded atoms may be printed a cell apart.", "the path's start": "Zr25 15.17 11.83 17.93; F110 17.06 11.12 18.22; F116 16.01 12.86 16.33; F119 13.24 11.80 17.26; F124 15.24 10.39 16.41; F133 14.65 13.76 18.34; F143 14.48 10.15 18.96; F146 12.20 7.25 18.91; Al161 14.79 10.64 20.71; H162 15.40 12.06 19.87; C163 13.10 11.06 21.56; H164 12.58 11.90 21.11; H165 12.43 10.20 21.49; H166 13.24 11.27 22.62; C167 16.30 9.66 21.45; H168 17.27 10.03 21.11; H169 16.29 9.71 22.54; H170 16.24 8.60 21.17", "the saddle": "Zr25 15.12 11.76 17.95; F110 17.02 11.04 18.23; F116 16.09 12.94 16.44; F119 13.23 11.85 17.21; F124 15.27 10.46 16.29; F133 14.67 13.72 18.40; F143 14.31 9.85 18.53; F146 12.76 7.60 18.94; Al161 14.07 9.40 20.23; H162 15.09 11.60 19.83; C163 12.54 10.06 21.18; H164 12.41 11.14 21.13; H165 11.61 9.61 20.83; H166 12.66 9.79 22.24; C167 15.47 8.27 20.93; H168 16.42 8.81 21.05; H169 15.17 7.92 21.92; H170 15.67 7.40 20.31", "the path's end": "Zr25 15.13 11.78 18.01; F110 17.06 11.08 18.18; F116 16.04 12.93 16.43; F119 13.23 11.78 17.21; F124 15.30 10.36 16.39; F133 14.56 13.74 18.33; F143 14.31 10.00 18.80; F146 12.92 7.66 18.95; Al161 13.75 8.88 20.12; H162 15.38 11.95 19.81; C163 12.32 9.66 21.15; H164 12.42 10.74 21.27; H165 11.32 9.49 20.74; H166 12.32 9.23 22.16; C167 15.28 7.97 20.89; H168 16.05 8.69 21.19; H169 14.98 7.44 21.79; H170 15.76 7.25 20.23"}, "notes_on_the_results": {"doubts": ["The highest saddle lies 1.1 eV above the top of the potential's best path. Either the potential is that far off here, or DFT has lost a lower route."]}, "run_times": ["search for a molecule's low forms with the learned potential OrbMol-v2, 2 runs (10 atoms): 14 to 18 s each on 8 vCPUs (AMD EPYC, Intel Xeon).", "search for the step's paths with the learned potential PET-MAD and D3(BJ) (170 atoms): 6,461 s on 16 vCPUs (AMD EPYC).", "r²SCAN+rVV10 relaxation, with the learned potential PET-MAD choosing the steps, 13 runs (160 to 170 atoms): 44 to 397 s each on 16 vCPUs (AMD EPYC, AMD EPYC 9755, Intel Xeon).", "r²SCAN+rVV10 single point, with a search for lower electronic states, 16 runs (160 to 170 atoms): 111 to 379 s each on 16 vCPUs (AMD EPYC, AMD EPYC 9755, Intel Xeon).", "r²SCAN+rVV10 relaxation of a molecule in the DFT code, with the learned potential PET-MAD choosing the steps, 3 runs (10 atoms): 21 to 66 s each on 8 vCPUs (AMD EPYC, Intel Xeon).", "r²SCAN+rVV10 single point of a molecule in the DFT code, with a search for lower electronic states, 5 runs (10 atoms): 26 to 80 s each on 8 vCPUs (AMD EPYC, Intel Xeon).", "r²SCAN+rVV10 search for saddles and their ends in the DFT code, with the learned potential PET-MAD choosing the steps (170 atoms): 3,017 s on 16 vCPUs (Intel Xeon).", "rev-vdW-DF2 single point of a molecule in the DFT code, with a search for lower electronic states, 4 runs (10 atoms): 22 to 47 s each on 8 vCPUs (AMD EPYC, Intel Xeon).", "RPBE single point of a molecule in the DFT code, with a search for lower electronic states, 4 runs (10 atoms): 12 to 56 s each on 8 vCPUs (AMD EPYC, Intel Xeon).", "HSE06-D3(BJ) single point of a molecule in the DFT code, with a search for lower electronic states, 4 runs (10 atoms): 26 to 62 s each on 8 vCPUs (AMD EPYC, Intel Xeon).", "ωB97M-V single point of a molecule in the DFT code, with a search for lower electronic states, 3 runs (10 atoms): 65 to 190 s each on 8 vCPUs (AMD EPYC, Intel Xeon).", "rev-vdW-DF2 single point, with a search for lower electronic states, 3 runs (160 atoms): 52 to 175 s each on 16 vCPUs (AMD EPYC, AMD EPYC 9755).", "RPBE single point, with a search for lower electronic states, 3 runs (160 atoms): 42 to 113 s each on 16 vCPUs (AMD EPYC, AMD EPYC 9755).", "HSE06-D3(BJ) single point, with a search for lower electronic states, 2 runs (160 atoms): 20 to 23 s each on one H200.", "ωB97M-V single point, with a search for lower electronic states, 2 runs (160 atoms): 55 to 59 s each on one H200.", "rev-vdW-DF2 single points on 4 structures in the DFT code, with a search for lower electronic states (170 atoms): 320 s on 16 vCPUs (AMD EPYC).", "RPBE single points on 4 structures in the DFT code, with a search for lower electronic states (170 atoms): 208 s on 16 vCPUs (AMD EPYC).", "HSE06-D3(BJ) single points on 4 structures in the DFT code, with a search for lower electronic states (170 atoms): 4,359 s on 16 vCPUs (Intel Xeon).", "a run of the DFT code that needed more memory (170 atoms): 5,346 s on 16 vCPUs (AMD EPYC).", "ωB97M-V single points on 4 structures in the DFT code, with a search for lower electronic states (170 atoms): 8,341 s on 32 vCPUs (AMD EPYC).", "r²SCAN+rVV10 force constants by finite differences in the DFT code, 5 runs (160 to 170 atoms): 465 to 4,657 s each on 16 vCPUs (AMD EPYC, Intel Xeon).", "r²SCAN+rVV10 force constants by finite differences in the DFT code, 2 runs (10 atoms): 249 to 551 s each on 8 vCPUs (AMD EPYC, Intel Xeon).", "search for bound states with the learned potential PET-MAD and D3(BJ) (170 atoms): 400 s on 16 vCPUs (Intel Xeon).", "search for low forms with the learned potential PET-MAD and D3(BJ), 2 runs (155 to 160 atoms): 1,543 to 3,396 s each on 16 vCPUs (AMD EPYC, Intel Xeon).", "search for low forms with the learned potential PET-MAD and D3(BJ), 2 runs (155 to 160 atoms): 2,904 to 3,748 s each on 32 vCPUs (AMD EPYC).", "HSE06-D3(BJ) single point, with a search for lower electronic states (160 atoms): 21 s on one H100.", "ωB97M-V single point, with a search for lower electronic states (160 atoms): 64 s on one H100.", "r²SCAN+rVV10 relaxation of a molecule in the DFT code, with the learned potential OrbMol-v2 choosing the steps, 2 runs (10 atoms): 28 to 42 s each on 16 vCPUs (AMD EPYC).", "a run of the DFT code that needed more memory (10 atoms): 49 s on 8 vCPUs (AMD EPYC).", "ωB97M-V single point of a molecule in the DFT code, with a search for lower electronic states (10 atoms): 19 s on one H200."]}